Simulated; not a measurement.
{"formula": "Ga7Te10", "space_group": "R32", "property": "surface energy and band edges", "of": {"face": "(1 0 -1 1)", "terminations": ["Te (out of GaTe2), with Te at 0.64 Å, Ga at 0.83 Å, Ga at 1.71 Å, Ga2Te2 at 2.64 Å, Te at 3.36 Å, Ga2Te2 at 4.07 Å, Ga at 5.01 Å, Te at 5.09 Å, Te at 5.21 Å, Ga at 5.88 Å, Te at 6.08 Å, GaTe2 at 6.74 Å and Ga at 6.91 Å beneath it as cut", "Te, with Te at 0.12 Å, GaTe (out of GaTe2) at 1.66 Å and Ga at 1.82 Å beneath it as cut"]}, "method": {"name": "r²SCAN+rVV10 on a slab", "program": "dft"}, "notes": ["The cut isn't flat, but goes round some atoms.", "The cut breaks 4.8 Ga–Te (2.67 Å) bonds per nm², for the two new faces together.", "The slab's two sides differ, so its energy and stress are their means, and any pair of numbers is in the order of the terminations.", "The slab is bare and stoichiometric. A learned potential (PET-OMat) chose its cut.", "The values leave out spin–orbit coupling.", "The remaining notes are on the crystal's structure and ground state.", "Without spin–orbit coupling, a narrow gap in r²SCAN+rVV10 of a compound of Sb, Te, Hg or Tl can be too wide as well as too narrow."], "caution": "Some of these results are doubtful; see the notes after them.", "structure": {"cell": {"a": 14.389, "c": 17.886}, "sites": [["Ga", "6c", 0, 0, 0.069], ["Ga", "18f", 0.0042, 0.4166, 0.7488], ["Ga", "18f", 0.0787, 0.1929, 0.2691], ["Te", "6c", 0, 0, 0.332], ["Te", "9d", 0.5872, 0, 0], ["Te", "9e", 0.1717, 0, 0.5], ["Te", "18f", 0.0316, 0.4665, 0.3954], ["Te", "18f", 0.0532, 0.8621, 0.1279]], "relaxed_in": "r²SCAN+rVV10", "starting_structure": "a measured one from the Crystallography Open Database", "slab": {"atoms": 102, "thickness_A": 30.7, "surface_cell": {"a": 10.23, "b": 10.23, "gamma": 90.6}}}, "values": {"mean_surface_energy_J_per_m2": null, "ionisation_energy_eV": null, "electron_affinity_eV": null}, "ground_state": {"method": "r²SCAN+rVV10", "program": "dft", "energy_above_hull_meV_per_atom": 0, "magnetic_order": "none"}, "notes_on_the_results": {"notes": ["As cut, the slab has an electric field inside, from a polar cut or from charge that passes between its sides, and it wasn't relaxed. Another termination of this face needn't have one. Such a field tilts a slab's levels, and makes its energy depend on its thickness. So its figures are unreliable, and none is given as a value."], "on_the_method": {"known_error": "None applies, since it gives no value."}}, "run_times": {"this_property": ["The learned potential PET-OMat, first guess at the structure, which DFT may not use (34 atoms): 12 s on 4 vCPUs (AMD EPYC).", "The learned potential PET-OMat, screening and relaxations of candidate slabs, 4 runs: from 69 s (at most 128 atoms, 1 face) to 5.1 min (at most 128 atoms, 10 faces) on 16 vCPUs (AMD EPYC), summing to 12 min.", "r²SCAN+rVV10 single point, 27 runs: from 20 s (34 atoms, 16 k-points) to 12 min (102 atoms, 36 k-points, cell with vacuum) on 16 vCPUs (AMD EPYC), summing to 1.8 h.", "r²SCAN+rVV10 single point, 3 runs: from 44 s (34 atoms, 12 k-points) to 3.8 min (68 atoms, 6 k-points, cell with vacuum) on 4 vCPUs, summing to 6.4 min.", "r²SCAN+rVV10 relaxation in a fixed cell, 12 runs (cell with vacuum): from 2.2 min (68 atoms, 4 k-points, 8 steps) to 8.8 min (102 atoms, 6 k-points, 9 steps) on 16 vCPUs, summing to 60 min.", "r²SCAN+rVV10 single point with band energies, 4 runs: from 23 s (34 atoms, 3×3×3 k-mesh, bands at 1 k-point) to 14 min (102 atoms, 24 k-points, bands at 14 k-points, cell with vacuum) on 16 vCPUs (AMD EPYC), summing to 24 min.", "r²SCAN+rVV10 single point with band energies (34 atoms, 2×2×2 k-mesh, bands at 1 k-point): 21 s on 4 vCPUs (AMD EPYC).", "HSE06 single point with band energies (34 atoms, 2×2×2 k-mesh, bands at 2 k-points): 2.7 min on 32 vCPUs (AMD EPYC).", "HSE06 single point, 3 runs (68 atoms, cell with vacuum): from 80 min (2 k-points) to 4.5 h (4 k-points) on 32 vCPUs (Intel Xeon), summing to 8.7 h.", "Together these used 335 vCPU-hours.", "These runs were for 6 cuts of its faces together."]}}